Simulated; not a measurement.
{"formula": "Ca4Au3", "space_group": "R-3m", "property": "plasma frequency and Fermi velocity", "method": {"name": "r²SCAN", "program": "The DFT code and BoltzTraP2 26.3.1", "known_error": "In our tests on 28 metals, its plasma frequencies missed the measured ones by 13% in the median and were mostly too high, most of all in the magnets Fe and FeSn, at 1.7 and 2.6 times the measured."}, "notes": ["BoltzTraP2 interpolated the bands from 132 irreducible k-points. The sums over the Fermi surface are at 300 K, without spin–orbit coupling. The plasma frequency is Drude's, unscreened. All electrons are taken to have one mean free path λ, which isn't calculated. Correlations that make electrons heavier are left out."], "structure": {"cell": {"a": 5.072, "c": 25.044}, "sites": [["Ca", "6c", 0, 0, 0.1244], ["Ca", "6c", 0, 0, 0.3741], ["Au", "3a", 0, 0, 0], ["Au", "6c", 0, 0, 0.2482]], "relaxed_in": "r²SCAN", "starting_structure": "a calculated one from the Alexandria database"}, "values": {"plasma_frequency_eV": 3.46, "rms_fermi_velocity_1e5_m_per_s": 3.81, "resistivity_times_mean_free_path_1e-16_ohm_m2": 18.8, "lowest_plasma_frequency_eV": 3.33, "highest_plasma_frequency_eV": 3.52, "resistivity_times_mean_free_path_along_best_axis_1e-16_ohm_m2": 18.2, "resistivity_times_mean_free_path_along_worst_axis_1e-16_ohm_m2": 19.9}, "ground_state": {"method": "r²SCAN", "program": "dft", "energy_above_hull_meV_per_atom": 58, "magnetic_order": "none"}, "notes_on_the_results": {"notes": ["The plasma frequency is 3.52 eV in the ab plane and 3.33 along c, with a root mean square of 3.46. On their own k-mesh, these sums have 0.84 states per eV and atom at the Fermi level.", "The resistivity times λ is 18.2 × 10⁻¹⁶ Ω m² in the ab plane and 19.9 along c, with a harmonic mean of 18.8."]}, "run_times": {"this_property": ["r²SCAN single point with band energies, 2 runs (7 atoms, 256 k-points): 21 s (bands at 58 k-points) and 22 s (bands at 132 k-points) on 4 vCPUs.", "r²SCAN single point with band energies (7 atoms, 256 k-points, bands at 320 k-points): 10 s on 16 vCPUs (AMD EPYC).", "BoltzTraP2, band interpolation and Boltzmann transport, 2 runs (7 atoms): 3 s (4 bands, 58 irreducible k-points) and 3 s (5 bands, 132 irreducible k-points) on 4 vCPUs (Intel Xeon).", "Together these used 5.9 vCPU-minutes."]}}